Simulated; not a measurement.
{"material": "AuSn on Ge(001)", "family": "metallic compounds on silicon and germanium", "design": {"semiconductor": "Ge", "face": "(001)", "contact": "AuSn"}, "name": "AuSn on Ge(001)", "semiconductor": "Ge", "semiconductor_face": "(001)", "contact": "AuSn", "contact_structure": "relaxed from COD 1510301", "contact_space_group": "P6_3/mmc", "spin": "none, so any magnetic order is left out", "terminating_element": null, "segregated_element": null, "method": "Periodic cells of alternating semiconductor and contact, each with two interfaces and its own orientation of the contact, which takes the strain. The learned potential PET-MAD chose each cell's endings and arrangement. Our DFT code then relaxed all but the semiconductor's middle in r²SCAN (PAW, 480 eV). A barrier joins r²SCAN's Fermi level to the bulk's HSE06 band edges through the electrostatic potential in that middle, with spin–orbit coupling in the valence edge. It and the interface energy are means of the cell's two interfaces. The interface energy is against the bulk semiconductor and the strained contact, whose strain energy is the learned potential's, at the chemical potentials given, which are in the middle of any range that is left free, and against the pure element for any added atoms. That with no reservoir has each cell at the potentials that favour it least, of those that the two crystals allow. A relaxation has settled once its forces are under 0.12 eV/Å and the next step promises under 0.03 eV, or once they are under 0.35 eV/Å and two steps have gained under 0.03 eV.", "check_against_measurements": {"summary": "This method failed its comparison with measurements on such contacts. Against published barriers of 12 compound contacts on Si and Ge, half of them sputtered nitrides and most with one reading, it was 0.30 eV off (root mean square). The difference between two contacts was 0.36 eV off, which is worse than the 0.26 eV of predicting none, and had the right sign in only 7 of 18 pairs that differ by 0.2 eV or more. Three of the nitrides, including the worst miss, had an amorphous layer at the interface, which the calculation lacks, but it fails without them too. SiGe and interface energies are unchecked. So these values are this method's, and aren't known to be a real contact's.", "properties": {}}, "known_limit": "In the comparison with measurements, six of the seven contacts on Ge whose electron barriers were calculated under 0.35 eV measure 0.49 to 0.60 eV. So a low calculated electron barrier on Ge, or a high one for holes, is probably not a real contact's.", "notes": ["every interface is clean and at 0 K; the search lets the outer 3 to 4 Å of each crystal mix, which for a reactive metal can take up most or all of the contact, as that may be only 11 Å thick", "the search is short and can miss the lowest arrangement, and the barriers have no image lowering or band bending", "the k-mesh is shifted to leave out the zone's centre, so states at a band's very edge aren't sampled; a negative barrier means that the Fermi level lies in the band, and its size is rough", "VASP supplied the band edges' small steps from the k-mesh to the true extrema, and the spin–orbit shift"], "caution": "Some of these results are doubtful; see the notes after them.", "electron_barrier_eV": 0.68, "hole_barrier_eV": -0.03, "hse06_band_gap_eV": 0.65, "interface_energy_J_per_m2": 0.72, "interface_energy_with_no_reservoir_J_per_m2": 0.82, "values_are": "means over the cells", "cells_without_a_result": 0, "barrier_standard_error_eV": 0.08, "barrier_standard_error_is": "from the 0.14 eV by which such a contact's cells usually scatter", "chemical_potentials_against_the_elements_eV": {"Ge": 0.0, "Au": -0.19, "Sn": -0.19}, "cells": [{"contact_face": "(10-11)", "contact_strains_percent": [-2.9, -6.1], "area_angstrom2": 80.5, "formula": "Au27Ge87Sn31", "electron_barrier_eV": 0.7, "hole_barrier_eV": -0.04, "interface_energy_J_per_m2": 0.61, "k_mesh": [4, 4, 1], "largest_force_eV_per_angstrom": 0.067, "relaxation_settled": true, "thickest_mixed_layer_angstrom": 0.0, "contact_atoms": 58, "contact_atoms_over_3.6_angstrom_from_the_semiconductors": 41, "structure_from_the_learned_potential": {"lattice_angstrom": [[4.013, 8.027, 0.0], [-8.027, 4.013, 0.0], [0.769, -0.329, 41.87]], "species": ["Au", "Au", "Au", "Sn", "Sn", "Sn", "Au", "Sn", "Au", "Sn", "Au", "Sn", "Ge", "Ge", "Ge", "Ge", "Ge", "Ge", "Ge", "Ge", "Ge", "Ge", "Ge", "Ge", "Ge", "Ge", "Ge", "Ge", "Ge", "Ge", "Ge", "Ge", "Ge", "Ge", "Ge", "Ge", "Ge", "Ge", "Ge", "Ge", "Ge", "Ge", "Ge", "Ge", "Ge", "Ge", "Ge", "Ge", "Ge", "Ge", "Ge", "Ge", "Ge", "Ge", "Ge", "Ge", "Ge", "Ge", "Ge", "Ge", "Ge", "Ge", "Ge", "Ge", "Ge", "Ge", "Ge", "Ge", "Ge", "Ge", "Ge", "Ge", "Ge", "Ge", "Ge", "Ge", "Ge", "Ge", "Ge", "Ge", "Ge", "Ge", "Ge", "Ge", "Ge", "Ge", "Ge", "Ge", "Ge", "Ge", "Ge", "Ge", "Ge", "Ge", "Ge", "Ge", "Ge", "Ge", "Ge", "Sn", "Au", "Sn", "Au", "Sn", "Au", "Sn", "Sn", "Sn", "Sn", "Au", "Au", "Au", "Sn", "Sn", "Sn", "Au", "Au", "Au", "Sn", "Sn", "Sn", "Au", "Au", "Au", "Sn", "Sn", "Sn", "Au", "Au", "Au", "Sn", "Sn", "Sn", "Au", "Au", "Au", "Sn", "Sn", "Sn", "Au", "Au", "Au", "Sn", "Sn", "Sn"], "cartesian_positions_angstrom": [[-1.339, 5.248, -15.061], [-5.327, 3.909, -15.056], [-3.722, 10.466, -14.358], [2.152, 8.28, -14.343], [-2.126, 7.798, -14.202], [-6.236, 6.309, -14.161], [-0.203, 9.698, -13.733], [0.907, 5.583, -13.488], [-0.816, 2.783, -13.518], [-3.232, 4.23, -13.295], [-4.653, 8.199, -13.005], [-3.99, 10.607, -11.558], [-3.99, 6.197, -11.554], [-0.064, 1.418, -11.458], [0.014, 9.253, -11.273], [0.028, 6.706, -11.191], [-6.019, 5.952, -10.112], [-2.045, 6.12, -10.002], [-1.943, 10.007, -9.966], [-1.986, 1.884, -9.965], [2.0, 6.141, -9.864], [-2.001, 4.012, -8.668], [1.988, 3.986, -8.655], [-5.934, 4.011, -8.565], [-2.08, 8.052, -8.482], [2.039, 8.056, -8.365], [-0.005, 4.011, -7.188], [-3.952, 4.02, -7.132], [-4.091, 8.024, -7.109], [-7.939, 4.02, -7.073], [-0.038, 8.037, -7.061], [0.0, 10.053, -5.674], [-4.013, 6.019, -5.688], [-4.014, 10.029, -5.676], [0.012, 2.031, -5.691], [-0.006, 6.0, -5.694], [2.007, 6.02, -4.257], [-2.007, 2.007, -4.257], [-2.007, 6.02, -4.257], [-2.007, 10.033, -4.257], [-6.02, 6.02, -4.257], [2.007, 8.027, -2.838], [-2.007, 4.013, -2.838], [-2.007, 8.027, -2.838], [-6.02, 4.013, -2.838], [-6.02, 8.027, -2.838], [-4.013, 8.027, -1.419], [0.0, 0.0, -1.419], [0.0, 4.013, -1.419], [0.0, 8.027, -1.419], [-4.013, 4.013, -1.419], [-4.013, 10.033, 0.0], [0.0, 2.007, 0.0], [0.0, 6.02, 0.0], [0.0, 10.033, 0.0], [-4.013, 6.02, 0.0], [-2.007, 6.02, 1.419], [-2.007, 10.033, 1.419], [-6.02, 6.02, 1.419], [2.007, 6.02, 1.419], [-2.007, 2.007, 1.419], [-2.007, 8.027, 2.838], [-6.02, 4.013, 2.838], [-6.02, 8.027, 2.838], [2.007, 8.027, 2.838], [-2.007, 4.013, 2.838], [0.0, 4.013, 4.257], [0.0, 8.027, 4.257], [-4.013, 4.013, 4.257], [-4.013, 8.027, 4.257], [0.0, 0.0, 4.257], [0.01, 6.018, 5.68], [-0.009, 10.033, 5.693], [-4.005, 6.021, 5.68], [-4.018, 10.032, 5.681], [-0.019, 2.007, 5.682], [-6.028, 6.008, 7.081], [-1.992, 6.018, 7.102], [2.01, 6.02, 7.116], [-2.026, 10.031, 7.118], [-2.019, 2.002, 7.129], [-6.012, 8.001, 8.507], [-6.067, 4.024, 8.533], [-2.035, 4.025, 8.539], [-1.966, 8.018, 8.542], [2.0, 8.017, 8.569], [0.001, 4.012, 9.919], [-3.993, 7.938, 9.923], [-4.074, 4.012, 9.953], [-0.018, 0.043, 10.024], [0.016, 8.091, 10.032], [-3.913, 9.946, 11.29], [-0.008, 6.011, 11.35], [-4.125, 5.974, 11.419], [-0.136, 2.105, 11.478], [-3.902, 2.096, 11.493], [2.079, 5.944, 12.609], [-1.964, 9.86, 12.813], [-6.125, 6.159, 12.859], [-2.055, 5.448, 13.01], [-2.033, 2.581, 13.171], [2.592, 8.1, 14.106], [1.68, 4.164, 14.308], [-6.385, 3.958, 14.395], [-1.47, 7.94, 14.341], [-3.793, 1.921, 15.314], [-0.64, 3.41, 15.496], [-3.955, 8.234, 15.638], [0.629, 6.382, 15.679], [-2.26, 5.726, 15.834], [-4.246, 11.029, 16.372], [-4.708, 4.333, 16.456], [-1.498, 7.691, 18.023], [-1.314, 0.989, 17.966], [-5.454, 6.516, 17.962], [-3.882, 2.063, 18.172], [-0.047, 3.458, 18.28], [-4.007, 8.953, 18.426], [-2.383, 11.18, 18.535], [-2.543, 4.54, 18.381], [1.409, 5.751, 18.534], [-3.409, 6.624, 19.985], [0.73, 7.989, 19.925], [-7.275, 5.372, 19.989], [-4.027, 2.236, 21.24], [-0.058, 3.592, 21.33], [-4.091, 8.919, 21.349], [-2.61, 4.581, 21.661], [1.367, 5.93, 21.675], [-6.592, 3.199, 21.501], [-5.184, 5.565, 21.986], [-1.202, 6.963, 21.904], [2.872, 8.248, 21.874], [-1.926, 9.254, 23.285], [-1.942, 2.469, 23.29], [-5.954, 7.856, 23.34], [-2.686, 4.654, 24.812], [1.297, 5.996, 24.831], [-6.707, 3.253, 24.948], [-1.284, 7.009, 24.81], [2.814, 8.258, 24.807], [-5.245, 5.674, 24.887], [-3.795, 8.191, 25.418], [0.246, 9.368, 25.239], [0.179, 2.678, 25.267]]}, "structure_relaxed_in_r2scan": {"lattice_angstrom": [[4.013, 8.027, 0.0], [-8.027, 4.013, 0.0], [0.785, -0.238, 41.787]], "species": ["Au", "Au", "Au", "Sn", "Sn", "Sn", "Au", "Sn", "Au", "Sn", "Au", "Sn", "Ge", "Ge", "Ge", "Ge", "Ge", "Ge", "Ge", "Ge", "Ge", "Ge", "Ge", "Ge", "Ge", "Ge", "Ge", "Ge", "Ge", "Ge", "Ge", "Ge", "Ge", "Ge", "Ge", "Ge", "Ge", "Ge", "Ge", "Ge", "Ge", "Ge", "Ge", "Ge", "Ge", "Ge", "Ge", "Ge", "Ge", "Ge", "Ge", "Ge", "Ge", "Ge", "Ge", "Ge", "Ge", "Ge", "Ge", "Ge", "Ge", "Ge", "Ge", "Ge", "Ge", "Ge", "Ge", "Ge", "Ge", "Ge", "Ge", "Ge", "Ge", "Ge", "Ge", "Ge", "Ge", "Ge", "Ge", "Ge", "Ge", "Ge", "Ge", "Ge", "Ge", "Ge", "Ge", "Ge", "Ge", "Ge", "Ge", "Ge", "Ge", "Ge", "Ge", "Ge", "Ge", "Ge", "Ge", "Sn", "Au", "Sn", "Au", "Sn", "Au", "Sn", "Sn", "Sn", "Sn", "Au", "Au", "Au", "Sn", "Sn", "Sn", "Au", "Au", "Au", "Sn", "Sn", "Sn", "Au", "Au", "Au", "Sn", "Sn", "Sn", "Au", "Au", "Au", "Sn", "Sn", "Sn", "Au", "Au", "Au", "Sn", "Sn", "Sn", "Au", "Au", "Au", "Sn", "Sn", "Sn"], "cartesian_positions_angstrom": [[-1.393, 5.192, -14.98], [-5.264, 3.904, -15.1], [-3.631, 10.55, -14.284], [2.12, 8.272, -14.272], [-2.126, 7.72, -14.166], [-6.177, 6.268, -14.148], [-0.298, 9.688, -13.69], [0.905, 5.581, -13.448], [-0.745, 2.788, -13.495], [-3.252, 4.162, -13.197], [-4.626, 8.23, -13.04], [-4.004, 10.616, -11.512], [-4.01, 6.193, -11.529], [-0.089, 1.437, -11.42], [0.001, 9.248, -11.24], [0.028, 6.711, -11.16], [-6.038, 5.972, -10.095], [-2.05, 6.121, -9.995], [-1.951, 10.007, -9.944], [-2.016, 1.9, -9.949], [1.995, 6.132, -9.843], [-2.014, 4.022, -8.648], [1.988, 3.993, -8.625], [-5.948, 4.022, -8.558], [-2.076, 8.047, -8.47], [2.029, 8.059, -8.362], [-0.013, 4.013, -7.176], [-3.968, 4.032, -7.125], [-4.082, 8.022, -7.098], [-7.951, 4.027, -7.075], [-0.039, 8.038, -7.058], [-0.002, 10.057, -5.676], [-4.013, 6.021, -5.679], [-4.014, 10.034, -5.676], [0.012, 2.033, -5.688], [-0.007, 6.001, -5.691], [2.007, 6.02, -4.257], [-2.007, 2.007, -4.257], [-2.007, 6.02, -4.257], [-2.007, 10.033, -4.257], [-6.02, 6.02, -4.257], [2.007, 8.027, -2.838], [-2.007, 4.013, -2.838], [-2.007, 8.027, -2.838], [-6.02, 4.013, -2.838], [-6.02, 8.027, -2.838], [-4.013, 8.027, -1.419], [0.0, 0.0, -1.419], [0.0, 4.013, -1.419], [0.0, 8.027, -1.419], [-4.013, 4.013, -1.419], [-4.013, 10.033, 0.0], [0.0, 2.007, 0.0], [0.0, 6.02, 0.0], [0.0, 10.033, 0.0], [-4.013, 6.02, 0.0], [-2.007, 6.02, 1.419], [-2.007, 10.033, 1.419], [-6.02, 6.02, 1.419], [2.007, 6.02, 1.419], [-2.007, 2.007, 1.419], [-2.007, 8.027, 2.838], [-6.02, 4.013, 2.838], [-6.02, 8.027, 2.838], [2.007, 8.027, 2.838], [-2.007, 4.013, 2.838], [0.0, 4.013, 4.257], [0.0, 8.027, 4.257], [-4.013, 4.013, 4.257], [-4.013, 8.027, 4.257], [0.0, 0.0, 4.257], [0.009, 6.016, 5.675], [-0.009, 10.034, 5.691], [-4.004, 6.022, 5.677], [-4.022, 10.032, 5.679], [-0.016, 2.005, 5.68], [-6.025, 6.006, 7.079], [-1.99, 6.017, 7.093], [2.006, 6.019, 7.115], [-2.026, 10.034, 7.109], [-2.017, 2.0, 7.123], [-6.022, 7.997, 8.502], [-6.059, 4.02, 8.53], [-2.037, 4.025, 8.528], [-1.968, 8.019, 8.521], [2.007, 8.014, 8.561], [-0.009, 4.0, 9.914], [-3.993, 7.944, 9.895], [-4.062, 4.002, 9.948], [-0.012, 0.054, 10.02], [0.015, 8.089, 10.008], [-3.897, 9.944, 11.266], [-0.0, 6.012, 11.329], [-4.118, 5.989, 11.392], [-0.142, 2.095, 11.484], [-3.904, 2.08, 11.484], [2.089, 5.934, 12.564], [-1.968, 9.849, 12.779], [-6.108, 6.168, 12.822], [-2.049, 5.454, 12.966], [-2.049, 2.554, 13.199], [2.653, 8.075, 14.08], [1.691, 4.173, 14.284], [-6.358, 3.953, 14.375], [-1.482, 7.938, 14.332], [-3.817, 1.926, 15.313], [-0.604, 3.432, 15.534], [-3.976, 8.16, 15.689], [0.64, 6.431, 15.627], [-2.308, 5.695, 15.771], [-4.254, 10.967, 16.38], [-4.743, 4.324, 16.484], [-1.503, 7.698, 18.017], [-1.295, 0.942, 17.993], [-5.444, 6.503, 18.032], [-3.84, 2.07, 18.147], [-0.058, 3.45, 18.349], [-4.005, 8.989, 18.502], [-2.365, 11.194, 18.529], [-2.526, 4.572, 18.322], [1.366, 5.775, 18.432], [-3.372, 6.613, 19.985], [0.757, 7.999, 19.915], [-7.309, 5.377, 20.026], [-4.038, 2.248, 21.199], [-0.076, 3.629, 21.348], [-4.102, 8.877, 21.404], [-2.644, 4.613, 21.738], [1.386, 5.938, 21.668], [-6.593, 3.189, 21.474], [-5.207, 5.624, 21.943], [-1.178, 6.99, 21.861], [2.877, 8.225, 21.874], [-1.933, 9.264, 23.265], [-1.944, 2.448, 23.224], [-6.048, 7.862, 23.363], [-2.65, 4.666, 24.742], [1.366, 5.985, 24.956], [-6.717, 3.285, 24.898], [-1.25, 6.996, 24.735], [2.789, 8.307, 24.788], [-5.215, 5.694, 24.812], [-3.786, 8.224, 25.409], [0.204, 9.391, 25.183], [0.158, 2.695, 25.282]]}}, {"contact_face": "(10-10)", "contact_strains_percent": [1.2, -2.2], "area_angstrom2": 96.6, "formula": "Au25Ge102Sn31", "electron_barrier_eV": 0.64, "hole_barrier_eV": 0.01, "interface_energy_J_per_m2": 0.79, "k_mesh": [6, 2, 1], "largest_force_eV_per_angstrom": 0.035, "relaxation_settled": true, "thickest_mixed_layer_angstrom": 0.8, "contact_atoms": 56, "contact_atoms_over_3.6_angstrom_from_the_semiconductors": 42, "structure_from_the_learned_potential": {"lattice_angstrom": [[4.013, 4.013, 0.0], [-12.04, 12.04, 0.0], [-1.829, 0.456, 38.398]], "species": ["Au", "Au", "Au", "Au", "Au", "Au", "Au", "Au", "Au", "Sn", "Sn", "Sn", "Sn", "Sn", "Sn", "Sn", "Ge", "Sn", "Ge", "Ge", "Ge", "Ge", "Ge", "Ge", "Ge", "Ge", "Ge", "Ge", "Ge", "Ge", "Ge", "Ge", "Ge", "Ge", "Ge", "Ge", "Ge", "Ge", "Ge", "Ge", "Ge", "Ge", "Ge", "Ge", "Ge", "Ge", "Ge", "Ge", "Ge", "Ge", "Ge", "Ge", "Ge", "Ge", "Ge", "Ge", "Ge", "Ge", "Ge", "Ge", "Ge", "Ge", "Ge", "Ge", "Ge", "Ge", "Ge", "Ge", "Ge", "Ge", "Ge", "Ge", "Ge", "Ge", "Ge", "Ge", "Ge", "Ge", "Ge", "Ge", "Ge", "Ge", "Ge", "Ge", "Ge", "Ge", "Ge", "Ge", "Ge", "Ge", "Ge", "Ge", "Ge", "Ge", "Ge", "Ge", "Ge", "Ge", "Ge", "Ge", "Ge", "Ge", "Ge", "Ge", "Ge", "Ge", "Ge", "Ge", "Ge", "Ge", "Ge", "Ge", "Ge", "Ge", "Ge", "Ge", "Ge", "Ge", "Ge", "Sn", "Sn", "Sn", "Sn", "Sn", "Sn", "Sn", "Au", "Au", "Au", "Au", "Au", "Au", "Au", "Au", "Sn", "Sn", "Sn", "Sn", "Sn", "Sn", "Sn", "Sn", "Au", "Au", "Au", "Au", "Au", "Au", "Au", "Au", "Sn", "Sn", "Sn", "Sn", "Sn", "Sn", "Sn", "Sn"], "cartesian_positions_angstrom": [[-5.414, 6.968, -16.446], [-8.397, 9.747, -15.383], [-0.253, 2.999, -15.674], [-7.268, 13.864, -15.469], [-4.168, 10.982, -15.892], [-2.787, 6.231, -15.689], [-0.802, 8.221, -16.124], [-9.694, 12.239, -14.963], [1.836, 4.979, -14.982], [-5.784, 9.006, -14.682], [-2.62, 3.782, -14.428], [-12.021, 12.148, -13.476], [-4.848, 12.134, -13.208], [-3.045, 7.667, -13.3], [-7.789, 12.162, -12.995], [0.056, 4.125, -13.047], [-0.43, 7.974, -12.529], [-3.988, 9.894, -11.689], [0.071, 1.977, -11.51], [-8.132, 10.028, -11.439], [-8.056, 14.279, -11.469], [-3.913, 6.023, -11.345], [-0.004, 6.015, -11.216], [-6.094, 9.96, -10.046], [-1.903, 2.006, -9.984], [-5.964, 6.101, -9.984], [-10.099, 10.128, -9.996], [-10.021, 14.073, -10.019], [-1.993, 5.939, -9.826], [-6.047, 12.042, -8.641], [-1.992, 8.06, -8.549], [2.03, 4.013, -8.55], [-6.038, 8.048, -8.512], [-10.01, 12.091, -8.538], [-1.983, 3.944, -8.451], [-4.061, 12.044, -7.14], [-4.007, 8.054, -7.113], [-8.004, 12.044, -7.127], [4.032, 4.021, -7.116], [-0.008, 8.013, -7.083], [0.043, 4.008, -7.084], [-8.032, 10.034, -5.696], [-8.018, 14.048, -5.69], [-4.009, 6.033, -5.688], [-4.018, 10.053, -5.684], [0.007, 2.0, -5.673], [-0.003, 6.013, -5.665], [-2.007, 10.033, -4.257], [-6.02, 10.033, -4.257], [2.007, 6.02, -4.257], [-2.007, 6.02, -4.257], [-6.02, 14.047, -4.257], [2.007, 2.007, -4.257], [-6.02, 8.027, -2.838], [-6.02, 12.04, -2.838], [-2.007, 4.013, -2.838], [-2.007, 8.027, -2.838], [-10.033, 12.04, -2.838], [2.007, 4.013, -2.838], [0.0, 8.027, -1.419], [-4.013, 8.027, -1.419], [4.013, 4.013, -1.419], [0.0, 4.013, -1.419], [-4.013, 12.04, -1.419], [-8.027, 12.04, -1.419], [-4.013, 6.02, 0.0], [-4.013, 10.033, 0.0], [0.0, 2.007, 0.0], [0.0, 6.02, 0.0], [-8.027, 10.033, 0.0], [-8.027, 14.047, 0.0], [2.007, 6.02, 1.419], [-2.007, 6.02, 1.419], [-6.02, 14.047, 1.419], [2.007, 2.007, 1.419], [-2.007, 10.033, 1.419], [-6.02, 10.033, 1.419], [-2.007, 4.013, 2.838], [-2.007, 8.027, 2.838], [-10.033, 12.04, 2.838], [2.007, 4.013, 2.838], [-6.02, 8.027, 2.838], [-6.02, 12.04, 2.838], [4.013, 4.013, 4.257], [0.0, 4.013, 4.257], [-4.013, 12.04, 4.257], [-8.027, 12.04, 4.257], [0.0, 8.027, 4.257], [-4.013, 8.027, 4.257], [0.01, 2.007, 5.691], [-0.004, 6.014, 5.68], [-8.034, 10.028, 5.687], [-8.036, 14.051, 5.688], [-4.015, 6.022, 5.672], [-4.026, 10.037, 5.681], [-2.016, 6.023, 7.1], [-6.024, 6.014, 7.087], [-6.031, 14.042, 7.114], [2.005, 5.994, 7.101], [-6.031, 10.027, 7.118], [2.012, 2.023, 7.14], [-2.042, 3.996, 8.491], [-10.02, 12.037, 8.544], [-2.014, 8.037, 8.524], [-6.066, 12.037, 8.55], [-5.998, 8.002, 8.527], [2.013, 4.027, 8.597], [-0.079, 4.044, 9.944], [-4.019, 12.003, 9.91], [-11.981, 12.051, 10.021], [-3.995, 7.996, 9.992], [-4.024, 4.013, 9.957], [-8.058, 12.042, 10.043], [-0.013, 2.07, 11.404], [-0.176, 6.041, 11.372], [-4.024, 10.035, 11.365], [-8.008, 14.066, 11.497], [-7.981, 9.947, 11.368], [-3.877, 5.977, 11.422], [1.872, 5.787, 12.97], [1.991, 2.813, 13.052], [-5.99, 9.815, 13.107], [-5.899, 13.678, 13.11], [-5.976, 5.969, 12.973], [-2.009, 6.046, 13.358], [-11.298, 12.173, 14.326], [-2.075, 3.778, 14.835], [-6.037, 11.722, 15.012], [-2.644, 8.229, 14.898], [-8.945, 14.352, 15.695], [0.272, 5.464, 15.479], [0.344, 2.591, 15.534], [-5.492, 7.824, 14.902], [-8.776, 11.473, 15.076], [-3.74, 10.622, 15.941], [-6.428, 13.906, 16.663], [2.597, 4.881, 16.842], [-0.326, 8.076, 16.386], [-7.04, 10.629, 17.449], [-9.897, 13.588, 18.148], [-0.83, 4.355, 17.768], [-3.752, 7.374, 17.291], [-9.523, 11.0, 19.095], [-0.432, 1.9, 19.27], [-3.291, 4.973, 18.919], [-6.457, 7.954, 17.977], [-7.372, 12.859, 19.263], [1.517, 3.962, 19.474], [-1.37, 7.054, 18.884], [-4.409, 9.827, 18.612], [-4.677, 12.39, 19.784], [-7.943, 15.451, 20.619], [0.978, 6.502, 20.4], [-1.814, 9.763, 19.803], [-8.582, 11.934, 21.644], [0.451, 2.951, 21.854], [-2.187, 6.043, 21.455], [-5.166, 9.158, 21.198]]}, "structure_relaxed_in_r2scan": {"lattice_angstrom": [[4.013, 4.013, 0.0], [-12.04, 12.04, 0.0], [-1.827, 0.387, 38.383]], "species": ["Au", "Au", "Au", "Au", "Au", "Au", "Au", "Au", "Au", "Sn", "Sn", "Sn", "Sn", "Sn", "Sn", "Sn", "Ge", "Sn", "Ge", "Ge", "Ge", "Ge", "Ge", "Ge", "Ge", "Ge", "Ge", "Ge", "Ge", "Ge", "Ge", "Ge", "Ge", "Ge", "Ge", "Ge", "Ge", "Ge", "Ge", "Ge", "Ge", "Ge", "Ge", "Ge", "Ge", "Ge", "Ge", "Ge", "Ge", "Ge", "Ge", "Ge", "Ge", "Ge", "Ge", "Ge", "Ge", "Ge", "Ge", "Ge", "Ge", "Ge", "Ge", "Ge", "Ge", "Ge", "Ge", "Ge", "Ge", "Ge", "Ge", "Ge", "Ge", "Ge", "Ge", "Ge", "Ge", "Ge", "Ge", "Ge", "Ge", "Ge", "Ge", "Ge", "Ge", "Ge", "Ge", "Ge", "Ge", "Ge", "Ge", "Ge", "Ge", "Ge", "Ge", "Ge", "Ge", "Ge", "Ge", "Ge", "Ge", "Ge", "Ge", "Ge", "Ge", "Ge", "Ge", "Ge", "Ge", "Ge", "Ge", "Ge", "Ge", "Ge", "Ge", "Ge", "Ge", "Ge", "Ge", "Sn", "Sn", "Sn", "Sn", "Sn", "Sn", "Sn", "Au", "Au", "Au", "Au", "Au", "Au", "Au", "Au", "Sn", "Sn", "Sn", "Sn", "Sn", "Sn", "Sn", "Sn", "Au", "Au", "Au", "Au", "Au", "Au", "Au", "Au", "Sn", "Sn", "Sn", "Sn", "Sn", "Sn", "Sn", "Sn"], "cartesian_positions_angstrom": [[-5.53, 6.971, -16.164], [-8.375, 9.782, -15.236], [-0.298, 3.079, -15.664], [-7.289, 13.888, -15.412], [-4.275, 11.046, -15.971], [-2.841, 6.237, -15.782], [-0.84, 8.217, -16.113], [-9.67, 12.274, -14.9], [1.87, 4.984, -14.962], [-5.759, 9.116, -14.498], [-2.662, 3.772, -14.414], [-12.016, 12.11, -13.416], [-4.907, 12.104, -13.162], [-3.005, 7.641, -13.292], [-7.801, 12.106, -12.913], [0.053, 4.168, -13.026], [-0.433, 8.018, -12.488], [-3.958, 9.869, -11.646], [0.056, 1.992, -11.501], [-8.134, 9.968, -11.379], [-8.057, 14.244, -11.413], [-3.905, 6.05, -11.32], [0.0, 6.049, -11.191], [-6.078, 9.945, -10.01], [-1.906, 2.006, -9.97], [-5.938, 6.098, -9.946], [-10.103, 10.097, -9.947], [-10.04, 14.068, -9.995], [-1.992, 5.945, -9.815], [-6.051, 12.022, -8.605], [-1.988, 8.052, -8.535], [2.016, 4.014, -8.537], [-6.035, 8.041, -8.474], [-10.024, 12.081, -8.517], [-1.985, 3.95, -8.446], [-4.058, 12.038, -7.122], [-3.999, 8.048, -7.1], [-8.017, 12.034, -7.115], [4.017, 4.014, -7.106], [-0.005, 8.012, -7.08], [0.034, 4.01, -7.076], [-8.035, 10.029, -5.688], [-8.018, 14.044, -5.684], [-4.006, 6.028, -5.684], [-4.018, 10.044, -5.676], [0.006, 1.999, -5.672], [-0.005, 6.015, -5.661], [-2.007, 10.033, -4.257], [-6.02, 10.033, -4.257], [2.007, 6.02, -4.257], [-2.007, 6.02, -4.257], [-6.02, 14.047, -4.257], [2.007, 2.007, -4.257], [-6.02, 8.027, -2.838], [-6.02, 12.04, -2.838], [-2.007, 4.013, -2.838], [-2.007, 8.027, -2.838], [-10.033, 12.04, -2.838], [2.007, 4.013, -2.838], [0.0, 8.027, -1.419], [-4.013, 8.027, -1.419], [4.013, 4.013, -1.419], [0.0, 4.013, -1.419], [-4.013, 12.04, -1.419], [-8.027, 12.04, -1.419], [-4.013, 6.02, 0.0], [-4.013, 10.033, 0.0], [0.0, 2.007, 0.0], [0.0, 6.02, 0.0], [-8.027, 10.033, 0.0], [-8.027, 14.047, 0.0], [2.007, 6.02, 1.419], [-2.007, 6.02, 1.419], [-6.02, 14.047, 1.419], [2.007, 2.007, 1.419], [-2.007, 10.033, 1.419], [-6.02, 10.033, 1.419], [-2.007, 4.013, 2.838], [-2.007, 8.027, 2.838], [-10.033, 12.04, 2.838], [2.007, 4.013, 2.838], [-6.02, 8.027, 2.838], [-6.02, 12.04, 2.838], [4.013, 4.013, 4.257], [0.0, 4.013, 4.257], [-4.013, 12.04, 4.257], [-8.027, 12.04, 4.257], [0.0, 8.027, 4.257], [-4.013, 8.027, 4.257], [0.009, 2.009, 5.683], [-0.004, 6.014, 5.674], [-8.033, 10.028, 5.683], [-8.038, 14.052, 5.684], [-4.014, 6.022, 5.665], [-4.028, 10.04, 5.675], [-2.017, 6.026, 7.089], [-6.024, 6.021, 7.073], [-6.031, 14.046, 7.104], [2.007, 6.002, 7.089], [-6.03, 10.033, 7.114], [2.007, 2.029, 7.133], [-2.042, 4.001, 8.47], [-10.031, 12.041, 8.524], [-2.02, 8.045, 8.497], [-6.061, 12.046, 8.537], [-5.999, 8.005, 8.51], [2.013, 4.042, 8.579], [-0.076, 4.048, 9.916], [-4.013, 12.019, 9.886], [-11.988, 12.042, 10.006], [-3.991, 8.008, 9.973], [-4.035, 4.024, 9.923], [-8.065, 12.06, 10.012], [0.005, 2.078, 11.378], [-0.191, 6.058, 11.331], [-4.01, 10.052, 11.332], [-8.049, 14.065, 11.492], [-7.987, 9.968, 11.324], [-3.87, 5.985, 11.388], [1.867, 5.849, 12.904], [1.96, 2.889, 13.075], [-6.003, 9.891, 13.047], [-5.902, 13.646, 13.062], [-5.97, 5.957, 12.955], [-2.014, 6.084, 13.344], [-11.372, 12.171, 14.166], [-1.997, 3.784, 14.803], [-6.002, 11.744, 15.022], [-2.634, 8.281, 14.926], [-8.841, 14.376, 15.733], [0.35, 5.44, 15.401], [0.423, 2.521, 15.48], [-5.452, 7.904, 14.773], [-8.769, 11.596, 14.792], [-3.625, 10.757, 16.007], [-6.302, 13.991, 16.601], [2.65, 4.898, 16.863], [-0.293, 8.058, 16.324], [-6.946, 10.606, 17.424], [-9.992, 13.467, 18.049], [-0.798, 4.315, 17.656], [-3.796, 7.377, 17.245], [-9.498, 10.918, 19.092], [-0.447, 1.862, 19.356], [-3.249, 4.961, 18.837], [-6.43, 7.959, 18.29], [-7.437, 12.855, 19.186], [1.516, 3.877, 19.412], [-1.321, 7.011, 18.797], [-4.35, 9.845, 18.637], [-4.76, 12.364, 19.934], [-7.973, 15.378, 20.644], [0.949, 6.399, 20.441], [-1.73, 9.647, 19.846], [-8.674, 11.874, 21.61], [0.441, 2.97, 21.884], [-2.214, 5.987, 21.381], [-5.257, 9.098, 21.194]]}}, {"contact_face": "(10-10)", "contact_strains_percent": [4.9, -5.7], "area_angstrom2": 96.6, "formula": "Au25Ge95Sn32", "electron_barrier_eV": 0.71, "hole_barrier_eV": -0.05, "interface_energy_J_per_m2": 0.76, "rough_electron_barriers_at_the_semiconductors_upper_and_lower_faces_from_the_field_in_its_middle_eV": [0.78, 0.63], "k_mesh": [4, 4, 1], "largest_force_eV_per_angstrom": 0.062, "relaxation_settled": true, "thickest_mixed_layer_angstrom": 0.7, "contact_atoms": 57, "contact_atoms_over_3.6_angstrom_from_the_semiconductors": 40, "structure_from_the_learned_potential": {"lattice_angstrom": [[4.013, 8.027, 0.0], [-8.027, 8.027, 0.0], [-1.146, 2.715, 37.135]], "species": ["Au", "Au", "Au", "Au", "Au", "Sn", "Sn", "Sn", "Sn", "Sn", "Au", "Au", "Sn", "Sn", "Au", "Sn", "Ge", "Ge", "Ge", "Ge", "Ge", "Ge", "Ge", "Ge", "Ge", "Ge", "Ge", "Ge", "Ge", "Ge", "Ge", "Ge", "Ge", "Ge", "Ge", "Ge", "Ge", "Ge", "Ge", "Ge", "Ge", "Ge", "Ge", "Ge", "Ge", "Ge", "Ge", "Ge", "Ge", "Ge", "Ge", "Ge", "Ge", "Ge", "Ge", "Ge", "Ge", "Ge", "Ge", "Ge", "Ge", "Ge", "Ge", "Ge", "Ge", "Ge", "Ge", "Ge", "Ge", "Ge", "Ge", "Ge", "Ge", "Ge", "Ge", "Ge", "Ge", "Ge", "Ge", "Ge", "Ge", "Ge", "Ge", "Ge", "Ge", "Ge", "Ge", "Ge", "Ge", "Ge", "Ge", "Ge", "Ge", "Ge", "Ge", "Ge", "Ge", "Ge", "Ge", "Ge", "Ge", "Ge", "Ge", "Ge", "Ge", "Ge", "Ge", "Ge", "Ge", "Ge", "Ge", "Au", "Sn", "Sn", "Au", "Sn", "Au", "Sn", "Sn", "Sn", "Sn", "Sn", "Au", "Au", "Au", "Au", "Au", "Au", "Sn", "Sn", "Sn", "Sn", "Sn", "Sn", "Sn", "Sn", "Au", "Au", "Au", "Au", "Au", "Au", "Au", "Au", "Sn", "Sn", "Sn", "Sn", "Sn", "Sn", "Sn", "Sn"], "cartesian_positions_angstrom": [[-2.565, 6.506, -16.254], [-0.414, 11.048, -15.438], [-3.278, 14.124, -15.071], [0.14, 3.09, -15.588], [1.864, 7.223, -15.142], [-5.051, 9.959, -15.014], [-2.2, 4.465, -14.514], [-1.952, 8.759, -14.792], [2.076, 4.731, -13.958], [-7.902, 8.701, -14.035], [-3.48, 12.286, -12.893], [-4.035, 8.294, -12.987], [0.208, 7.897, -13.068], [-0.75, 12.088, -12.863], [-0.197, 3.685, -12.747], [-3.981, 14.65, -11.503], [-4.037, 6.286, -11.516], [-3.921, 10.272, -11.455], [0.02, 1.589, -11.318], [0.054, 10.0, -11.404], [-0.068, 5.806, -11.444], [-2.068, 6.009, -10.039], [-5.944, 10.021, -9.998], [-1.96, 9.969, -9.969], [-2.002, 1.96, -9.937], [-5.914, 6.126, -9.933], [1.916, 6.049, -9.987], [-1.978, 12.051, -8.6], [-2.012, 4.019, -8.572], [-5.954, 8.077, -8.475], [-6.009, 12.054, -8.587], [-2.009, 7.981, -8.532], [1.944, 8.003, -8.49], [-3.992, 12.053, -7.153], [0.005, 4.019, -7.14], [0.002, 12.037, -7.125], [4.01, 8.037, -7.122], [-0.035, 8.016, -7.067], [-3.977, 8.037, -7.058], [-0.004, 2.015, -5.693], [-0.003, 6.003, -5.674], [-0.006, 10.041, -5.678], [-4.01, 6.01, -5.676], [-4.003, 10.064, -5.681], [-4.009, 14.051, -5.697], [-6.02, 6.02, -4.257], [-6.02, 10.033, -4.257], [2.007, 6.02, -4.257], [-2.007, 2.007, -4.257], [-2.007, 6.02, -4.257], [-2.007, 10.033, -4.257], [-6.02, 8.027, -2.838], [-6.02, 12.04, -2.838], [2.007, 8.027, -2.838], [-2.007, 4.013, -2.838], [-2.007, 8.027, -2.838], [-2.007, 12.04, -2.838], [-4.013, 4.013, -1.419], [-4.013, 8.027, -1.419], [-4.013, 12.04, -1.419], [-8.027, 8.027, -1.419], [0.0, 4.013, -1.419], [0.0, 8.027, -1.419], [-4.013, 6.02, 0.0], [-4.013, 10.033, 0.0], [-4.013, 14.047, 0.0], [0.0, 2.007, 0.0], [0.0, 6.02, 0.0], [0.0, 10.033, 0.0], [-2.007, 2.007, 1.419], [-2.007, 6.02, 1.419], [-2.007, 10.033, 1.419], [-6.02, 6.02, 1.419], [-6.02, 10.033, 1.419], [2.007, 6.02, 1.419], [-2.007, 4.013, 2.838], [-2.007, 8.027, 2.838], [-2.007, 12.04, 2.838], [-6.02, 8.027, 2.838], [-6.02, 12.04, 2.838], [2.007, 8.027, 2.838], [-8.027, 8.027, 4.257], [0.0, 4.013, 4.257], [0.0, 8.027, 4.257], [-4.013, 4.013, 4.257], [-4.013, 8.027, 4.257], [-4.013, 12.04, 4.257], [0.007, 2.004, 5.654], [-0.039, 6.032, 5.688], [-0.003, 10.013, 5.703], [-3.971, 6.03, 5.675], [-4.041, 10.026, 5.674], [-4.005, 14.051, 5.72], [2.054, 9.936, 7.095], [-2.056, 10.014, 7.108], [-6.046, 10.035, 7.106], [1.948, 6.084, 7.105], [-2.017, 6.027, 7.182], [-5.938, 6.034, 7.107], [-2.005, 3.919, 8.478], [-1.96, 12.037, 8.525], [-5.991, 12.092, 8.466], [2.079, 8.001, 8.692], [-2.031, 8.062, 8.639], [-6.089, 8.04, 8.567], [0.053, 11.347, 9.893], [0.016, 3.819, 9.851], [-0.002, 8.682, 9.979], [-3.987, 12.617, 9.823], [-0.076, 1.551, 10.857], [-4.093, 8.258, 10.019], [-3.923, 15.168, 10.181], [-3.952, 10.55, 11.495], [-5.143, 6.423, 11.689], [-3.404, 4.242, 12.206], [-0.612, 5.146, 12.137], [-0.187, 7.867, 12.363], [1.795, 9.793, 12.506], [-6.455, 10.112, 12.978], [-4.124, 14.412, 12.888], [-1.527, 10.724, 13.256], [-3.023, 6.706, 13.77], [-5.814, 7.744, 14.226], [-4.038, 11.961, 14.192], [1.14, 4.51, 14.187], [3.31, 8.647, 14.491], [-1.365, 8.571, 14.965], [-3.366, 4.263, 15.13], [-1.938, 13.291, 15.398], [-4.02, 9.474, 15.448], [-0.847, 3.169, 15.557], [1.066, 7.127, 14.973], [-2.455, 6.187, 17.037], [-0.137, 10.251, 16.894], [-5.503, 12.364, 16.722], [-7.29, 8.225, 16.784], [-2.53, 8.811, 17.938], [-0.643, 12.69, 18.217], [2.44, 6.783, 18.442], [0.371, 2.629, 18.15], [-5.113, 9.802, 17.989], [-3.201, 13.717, 17.822], [-0.017, 7.553, 17.552], [-2.09, 3.704, 18.333], [-5.004, 7.224, 19.261], [-2.91, 11.307, 19.124], [0.175, 5.234, 19.166], [2.176, 9.249, 19.586], [-1.003, 8.362, 20.363], [-3.338, 4.366, 20.807], [-4.1, 14.406, 20.808], [-6.423, 10.081, 20.703]]}, "structure_relaxed_in_r2scan": {"lattice_angstrom": [[4.013, 8.027, 0.0], [-8.027, 8.027, 0.0], [-1.152, 2.657, 37.115]], "species": ["Au", "Au", "Au", "Au", "Au", "Sn", "Sn", "Sn", "Sn", "Sn", "Au", "Au", "Sn", "Sn", "Au", "Sn", "Ge", "Ge", "Ge", "Ge", "Ge", "Ge", "Ge", "Ge", "Ge", "Ge", "Ge", "Ge", "Ge", "Ge", "Ge", "Ge", "Ge", "Ge", "Ge", "Ge", "Ge", "Ge", "Ge", "Ge", "Ge", "Ge", "Ge", "Ge", "Ge", "Ge", "Ge", "Ge", "Ge", "Ge", "Ge", "Ge", "Ge", "Ge", "Ge", "Ge", "Ge", "Ge", "Ge", "Ge", "Ge", "Ge", "Ge", "Ge", "Ge", "Ge", "Ge", "Ge", "Ge", "Ge", "Ge", "Ge", "Ge", "Ge", "Ge", "Ge", "Ge", "Ge", "Ge", "Ge", "Ge", "Ge", "Ge", "Ge", "Ge", "Ge", "Ge", "Ge", "Ge", "Ge", "Ge", "Ge", "Ge", "Ge", "Ge", "Ge", "Ge", "Ge", "Ge", "Ge", "Ge", "Ge", "Ge", "Ge", "Ge", "Ge", "Ge", "Ge", "Ge", "Ge", "Ge", "Au", "Sn", "Sn", "Au", "Sn", "Au", "Sn", "Sn", "Sn", "Sn", "Sn", "Au", "Au", "Au", "Au", "Au", "Au", "Sn", "Sn", "Sn", "Sn", "Sn", "Sn", "Sn", "Sn", "Au", "Au", "Au", "Au", "Au", "Au", "Au", "Au", "Sn", "Sn", "Sn", "Sn", "Sn", "Sn", "Sn", "Sn"], "cartesian_positions_angstrom": [[-2.664, 6.466, -16.215], [-0.418, 11.106, -15.421], [-3.369, 14.139, -15.013], [0.117, 3.142, -15.61], [1.813, 7.229, -15.131], [-5.026, 9.972, -15.031], [-2.162, 4.476, -14.443], [-1.99, 8.771, -14.797], [2.054, 4.712, -13.962], [-7.893, 8.77, -14.006], [-3.515, 12.285, -12.838], [-4.068, 8.278, -12.97], [0.164, 7.912, -13.045], [-0.758, 12.132, -12.836], [-0.184, 3.702, -12.666], [-3.963, 14.653, -11.466], [-4.029, 6.3, -11.451], [-3.933, 10.25, -11.415], [0.026, 1.592, -11.28], [0.064, 10.032, -11.391], [-0.069, 5.844, -11.387], [-2.068, 6.01, -9.997], [-5.94, 10.003, -9.963], [-1.958, 9.965, -9.958], [-2.002, 1.96, -9.915], [-5.914, 6.114, -9.895], [1.927, 6.046, -9.969], [-1.981, 12.042, -8.577], [-2.006, 4.014, -8.547], [-5.954, 8.067, -8.441], [-6.005, 12.05, -8.568], [-2.005, 7.989, -8.511], [1.952, 8.004, -8.479], [-3.993, 12.043, -7.139], [0.009, 4.021, -7.13], [0.004, 12.028, -7.116], [4.01, 8.032, -7.11], [-0.026, 8.014, -7.062], [-3.972, 8.03, -7.043], [-0.003, 2.015, -5.689], [0.001, 6.006, -5.67], [-0.006, 10.036, -5.672], [-4.01, 6.003, -5.671], [-4.002, 10.057, -5.672], [-4.01, 14.047, -5.692], [-6.02, 6.02, -4.257], [-6.02, 10.033, -4.257], [2.007, 6.02, -4.257], [-2.007, 2.007, -4.257], [-2.007, 6.02, -4.257], [-2.007, 10.033, -4.257], [-6.02, 8.027, -2.838], [-6.02, 12.04, -2.838], [2.007, 8.027, -2.838], [-2.007, 4.013, -2.838], [-2.007, 8.027, -2.838], [-2.007, 12.04, -2.838], [-4.013, 4.013, -1.419], [-4.013, 8.027, -1.419], [-4.013, 12.04, -1.419], [-8.027, 8.027, -1.419], [0.0, 4.013, -1.419], [0.0, 8.027, -1.419], [-4.013, 6.02, 0.0], [-4.013, 10.033, 0.0], [-4.013, 14.047, 0.0], [0.0, 2.007, 0.0], [0.0, 6.02, 0.0], [0.0, 10.033, 0.0], [-2.007, 2.007, 1.419], [-2.007, 6.02, 1.419], [-2.007, 10.033, 1.419], [-6.02, 6.02, 1.419], [-6.02, 10.033, 1.419], [2.007, 6.02, 1.419], [-2.007, 4.013, 2.838], [-2.007, 8.027, 2.838], [-2.007, 12.04, 2.838], [-6.02, 8.027, 2.838], [-6.02, 12.04, 2.838], [2.007, 8.027, 2.838], [-8.027, 8.027, 4.257], [0.0, 4.013, 4.257], [0.0, 8.027, 4.257], [-4.013, 4.013, 4.257], [-4.013, 8.027, 4.257], [-4.013, 12.04, 4.257], [0.009, 2.007, 5.65], [-0.034, 6.032, 5.68], [0.003, 10.014, 5.703], [-3.963, 6.034, 5.662], [-4.028, 10.026, 5.672], [-3.997, 14.049, 5.714], [2.063, 9.942, 7.094], [-2.043, 10.023, 7.104], [-6.039, 10.033, 7.095], [1.963, 6.07, 7.089], [-2.01, 6.023, 7.169], [-5.926, 6.027, 7.09], [-2.005, 3.929, 8.477], [-1.947, 12.038, 8.526], [-5.991, 12.084, 8.46], [2.061, 7.991, 8.66], [-2.007, 8.058, 8.613], [-6.056, 8.031, 8.526], [0.06, 11.361, 9.892], [0.017, 3.829, 9.849], [0.018, 8.698, 9.961], [-3.984, 12.635, 9.784], [-0.032, 1.577, 10.86], [-4.068, 8.255, 9.992], [-3.909, 15.203, 10.155], [-3.934, 10.549, 11.43], [-5.166, 6.416, 11.671], [-3.406, 4.245, 12.238], [-0.618, 5.177, 12.133], [-0.107, 7.883, 12.355], [1.843, 9.821, 12.487], [-6.389, 10.116, 12.956], [-4.112, 14.439, 12.877], [-1.575, 10.739, 13.18], [-3.078, 6.705, 13.816], [-5.861, 7.75, 14.264], [-4.071, 11.972, 14.187], [1.135, 4.501, 14.185], [3.305, 8.63, 14.518], [-1.38, 8.616, 14.891], [-3.351, 4.28, 15.162], [-1.937, 13.269, 15.375], [-4.015, 9.482, 15.438], [-0.863, 3.153, 15.553], [1.035, 7.127, 14.95], [-2.492, 6.203, 17.07], [-0.109, 10.239, 16.878], [-5.546, 12.342, 16.73], [-7.324, 8.207, 16.848], [-2.511, 8.856, 17.91], [-0.687, 12.629, 18.24], [2.44, 6.847, 18.407], [0.36, 2.643, 18.144], [-5.114, 9.791, 18.012], [-3.247, 13.651, 17.784], [-0.046, 7.547, 17.487], [-2.092, 3.748, 18.408], [-5.071, 7.174, 19.196], [-2.972, 11.284, 19.159], [0.228, 5.276, 19.145], [2.196, 9.263, 19.614], [-1.086, 8.356, 20.35], [-3.362, 4.342, 20.847], [-4.124, 14.39, 20.791], [-6.479, 10.036, 20.73]]}}], "notes_on_the_results": {"notes": ["at hole barriers under 0.02 eV the Fermi level is inside r²SCAN's own valence band, whose holes may hold the barrier up", "the search could add or remove atoms at the chemical potentials given, as if from a reservoir, and the interface energy includes what that gained; had the two crystals been their only source, with pure elements left over, the same cells would give 0.82 J/m², or less if those elements reacted in turn"]}, "run_times": ["structure search with the learned potential PET-MAD, 3 runs (145 to 158 atoms): 498 to 642 s each on 16 vCPUs (AMD EPYC).", "r²SCAN relaxation in our DFT code, 3 runs (145 to 158 atoms): 250 to 525 s each on 16 vCPUs (AMD EPYC, Intel Xeon).", "r²SCAN single point in our DFT code (145 atoms): 295 s on 60 vCPUs (AMD EPYC).", "r²SCAN single point in our DFT code, 2 runs (152 to 158 atoms): 186 to 198 s each on 60 vCPUs (AMD EPYC, Intel Xeon)."]}